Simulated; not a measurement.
{"molecule": "BeBr2", "what": "The cross section and rate for the ionisation of beryllium dibromide by electrons, with its polarisability, in the gas", "formula": "BeBr2", "about": "Each species is calculated as one molecule in vacuum, in its lowest form found. Molecules are chosen to fill series, and some have never been made.", "series": ["The ions of MBr2, in the gas", "The ions of BeX2, in the gas"], "method": {"structure": "The lowest form found of the neutral, a singlet, from starts that the learned potential OrbMol-v2 proposed. It was relaxed in ωB97X-D3(BJ), in PySCF.", "cross_section": "The binary-encounter-Bethe (BEB) model of Kim and Rudd (Phys. Rev. A 50, 3954), a formula with no fitted constant, on the binding and kinetic energies of Hartree–Fock orbitals from PySCF 2.15.1. Those are in def2-TZVP. The level with the largest share (94%) of the orbital that ωB97X-D3(BJ)'s ion lacks is moved to ωB97M-V's vertical ionisation energy, as is any that lies above that, and the others keep Hartree–Fock's energies, which are often too deep. The rates depend strongly on those levels, so they're rougher than the peak. It's the total over all the ions that a collision gives, but leaves out excitation followed by autoionisation. Orbitals of like energies are listed together. Atoms beyond Ne have that basis uncontracted, and SBKJC core potentials, after Huo and Kim (Chem. Phys. Lett. 319, 576). Ionisation from those cores is left out.", "on_G₀W₀'s_levels": "The same sum, on ωB97X-D3(BJ)'s orbitals in that basis, with their binding energies from PySCF's G₀W₀ (density-fitted, by analytic continuation), and with no level moved. Each estimates a band of the photoelectron spectrum, without spin–orbit coupling, though beyond about 20 eV a real band often breaks up into satellites. Levels that DFT puts deeper than 40 eV only keep DFT's energies, and are marked so. A level's make-up is Löwdin's, in the free atoms' orbitals.", "dipole_and_polarisability": "ωB97M-V without its VV10 term, in PySCF, with all electrons in x2c-TZVPPall and diffuse functions. The polarisability is the electronic part alone, from the dipole in small static fields."}, "checks_against_measurements": ["On 13 measured peak cross sections of main-group molecules (etchants, CO2 and halides of Si, Ga, Ge and Sn), BEB on Hartree–Fock's levels is off by a mean of 1.54 Å² (20.6%), and it misses the limits that were set beforehand (20% in values, 50% in their differences, and 85% of those with the right sign). Its mean signed error is -9.8%, and its largest is 3.71 Å². Its differences between related molecules are 38% off, and 10 of the 11 that are clearly not zero have the right sign. On those 13, BEB on G₀W₀'s levels is off by 22.7%, and misses the limits too. On 7 more (alcohols, oxides of nitrogen and C2H2), which are too few to judge, the two are off by 12.5% and 20.6%, or 16.1% and 19.5% with a rough value for SiMe4.", "The rates, and the cross sections away from the peak, aren't checked.", "On 240 measured photoelectron bands up to 20 eV, of 50 small closed-shell molecules with no metal (matched in order), G₀W₀ is off by a mean of 0.24 eV (1.6%) and at most 1.0 eV, which passes the limit of 3% that was set beforehand. On 58 measured first bands of closed shells, many with heavy atoms, G₀W₀ is off by a mean of 0.15 eV (1.3%) and at most 0.5 eV, which passes the limit of 3% that was set beforehand. Radicals' aren't checked.", "On 16 measured polarisabilities (of hydrides, halides, three metallocenes and OsO4), ωB97M-V is off by a mean of 0.31 Å³ (3.6%), which passes the limit of 6% that was set beforehand, as do its trends. It had no case like this one, so this counts as unchecked."], "vertical_ionisation_energy_eV": {"ωB97M-V": 11.1, "PBE0-D3(BJ)": 10.78, "r²SCAN-D4": 10.64, "B2GP-PLYP-D3(BJ)": 11.02, "CCSD(T)": 11.24}, "Hartree–Fock_orbitals_[binding_eV,kinetic_eV,electrons]": [[11.7, 17.8, 4, "moved to the ionisation energy"], [12.3, 16.4, 4], [13.6, 19.2, 2], [14.4, 20.0, 2], [28.3, 13.5, 4], [129.8, 184.1, 2]], "BEB_cross_section_Å²": {"12 eV": 0.247, "15 eV": 1.83, "20 eV": 4.5, "30 eV": 7.47, "50 eV": 9.42, "70 eV": 9.5, "100 eV": 8.84, "200 eV": 6.57, "500 eV": 3.66, "1000 eV": 2.17}, "its_peak": {"eV": 61, "Å²": 9.56}, "BEB_rate_coefficient_for_Maxwellian_electrons_m³_per_s": {"kT = 2 eV": {"value": 2.4e-16, "with_the_methods'_highest_and_lowest_ionisation_energies": [2.3e-16, 2.9e-16]}, "kT = 3 eV": {"value": 2.2e-15, "with_the_methods'_highest_and_lowest_ionisation_energies": [2.2e-15, 2.5e-15]}, "kT = 5 eV": {"value": 1.5e-14, "with_the_methods'_highest_and_lowest_ionisation_energies": [1.5e-14, 1.6e-14]}, "kT = 10 eV": {"value": 7.6e-14, "with_the_methods'_highest_and_lowest_ionisation_energies": [7.4e-14, 8e-14]}}, "on_G₀W₀'s_levels": {"G₀W₀_levels_[binding_eV,kinetic_eV,electrons,make-up]": [[11.3, 18.0, 4, "100% Br 4p"], [11.9, 16.5, 4, "97% Br 4p"], [13.1, 19.4, 2, "94% Br 4p"], [13.8, 20.4, 2, "78% Br 4p"], [24.4, 13.8, 4, "93% Br 4s"], [114.9, 183.7, 2, "100% Be 1s", "DFT's"]], "BEB_cross_section_Å²": {"12 eV": 0.198, "15 eV": 1.95, "20 eV": 4.68, "30 eV": 7.84, "50 eV": 9.87, "70 eV": 9.93, "100 eV": 9.22, "200 eV": 6.84, "500 eV": 3.8, "1000 eV": 2.26}, "its_peak": {"eV": 60, "Å²": 10.0}, "BEB_rate_coefficient_for_Maxwellian_electrons_m³_per_s": {"kT = 2 eV": 2.5e-16, "kT = 3 eV": 2.3e-15, "kT = 5 eV": 1.6e-14, "kT = 10 eV": 7.9e-14}, "agreement": "Its first level, at 11.32 eV, is within 1% of ωB97M-V's vertical ionisation energy without its spin–orbit shift. Its peak is 5% above that on Hartree–Fock's levels, and its rate at kT = 3 eV is 4% above theirs."}, "in_ωB97M-V": {"dipole_moment_D": 0.0, "mean_polarisability_Å³": 8.49}, "atoms_in_ωB97X-D3(BJ)_Å": "Be 0.000 0.000 0.000; Br 1.808 -0.209 0.706; Br -1.808 0.206 -0.706", "run_times": ["ωB97X-D3(BJ) relaxations of a neutral species, with its vibrations, and its single points in four functionals and with spin–orbit coupling, and its ions at that structure, its Hartree–Fock orbitals and its dipole in small fields, in PySCF (3 atoms): 143 s on 4 vCPUs (AMD EPYC).", "ωB97X-D3(BJ) single points of a neutral and its cation, with the neutral's Hartree–Fock orbitals and G0W0 levels, in PySCF (3 atoms): 28 s on 4 vCPUs (AMD EPYC)."]}